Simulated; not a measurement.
{"material": "β-AlGaO₃/β-Al₁.₂₅Ga₀.₇₅O₃ on β-AlGaO₃(−201)", "family": "junctions of β-Ga₂O₃'s alloys", "design": {"substrate": "beta-AlGaO3", "face": "-201", "first": "beta-AlGaO3", "second": "beta-Al1.25Ga0.75O3"}, "junction": "β-AlGaO₃/β-Al₁.₂₅Ga₀.₇₅O₃ on β-AlGaO₃(−201)", "structure": "β-gallia", "substrate": "β-AlGaO₃", "face": "(−201)", "method": {"program": "dft", "version": "0.2.0 for most permittivities and relaxations of superlattices", "settings": "PAW at 520 eV. Each layer is relaxed in r²SCAN as a strained bulk crystal. Its band edges are those of a dielectric-dependent hybrid, which is PBE0 with its share of exact exchange set once to the inverse of the layer's electronic permittivity in r²SCAN. r²SCAN adds the shifts from a finer k-mesh and from spin–orbit coupling. The potentials at the atoms of an r²SCAN superlattice line up the two layers, whose middles are held while the interfaces relax, and the barriers are the mean of its two interfaces'."}, "check_against_measurements": {"summary": "The barrier for electrons was compared with 10 measured junctions of β-(Al,Ga)₂O₃ on β-Ga₂O₃ (Bhuiyan et al., 2020, 2021 and 2023; Wakabayashi et al., 2018), each a valence offset from photoemission plus measured gaps, with up to 52% Al, which was rounded to eighths. Its mean error was 0.07 eV in a value and 0.12 eV in a change between two junctions, but nine of the ten come from one laboratory and are uncertain by 0.15 to 0.2 eV, and four are on (100), which isn't offered here since its calculated value depends by up to 0.2 eV on where the alloy's cell is cut. The barrier for holes, on which the type of alignment rests, failed its check, and the face's effect, alloys with In or more Al, other substrates and the gaps are unchecked.", "properties": {"barrier for electrons": {"bar": "met", "least_change_taken_as_resolved": "0.2 eV"}}, "failed": {"barrier for holes": "an error in a change of 0.133 eV, against a bar of 0.06 and 0.125 for predicting no change"}}, "warnings": "An alloy is one small ordered cell, the interfaces are undoped, and the atoms don't vibrate. Whether a layer could be grown, or would relax its strain, separate or take another structure, is untested.", "definitions": "The barrier for electrons is the second layer's conduction edge less the first's, and that for holes is the first's valence edge less the second's. Of the four methods, the last is the result, and the only one that the check against measurements speaks of. The substrate only sets the lattice in the plane. Strain is positive under tension, against a lattice that in an alloy is interpolated linearly between calculated ones.", "barriers_from_the_first_layer_into_the_second_eV": {"r²SCAN": {"electrons": 0.2, "holes": 0.013}, "HSE06": {"electrons": 0.183, "holes": 0.032}, "dielectric-dependent hybrid": {"electrons": 0.213, "holes": 0.098}, "that hybrid with spin–orbit coupling": {"electrons": 0.213, "holes": 0.098}}, "calculated_alignment": "between straddling and staggered, as one barrier is under 0.1 eV", "layers": [{"material": "β-AlGaO₃", "is_an_ordered_model_of_an_alloy": true, "strains_along_the_cell_vectors_in_the_plane_percent": [0.0, 0.0], "principal_strains_in_the_plane_percent": [0.0, 0.0], "strain_along_the_growth_percent": -0.14, "mean_bonds_A": {"Al–O": 1.932, "Ga–O in tetrahedra": 1.842}, "electronic_permittivity_r2scan": 3.34, "share_of_exact_exchange": 0.299, "orbitals_of_the_edges_r2scan": {"valence": {"O 2p": 0.981, "Ga 4p": 0.007}, "conduction": {"O 2s": 0.309, "O 2p": 0.058, "Al 3s": 0.198, "Ga 4s": 0.426, "Ga 4p": 0.007}}, "gap_eV": {"r²SCAN": 3.95, "HSE06": 5.083, "dielectric-dependent hybrid": 6.335, "that hybrid with spin–orbit coupling": 6.335}, "structure_before_relaxing_A": {"symbols": ["O", "O", "O", "O", "O", "O", "O", "O", "O", "O", "O", "O", "Al", "Al", "Al", "Al", "Ga", "Ga", "Ga", "Ga"], "cell": [[14.462054, 0.0, 0.0], [0.0, 2.974, 0.0], [3.370981, 0.0, 4.613706]], "positions": [[3.233438, 0.0, 1.001174], [10.464465, 1.487, 1.001174], [12.817431, 0.0, 1.015015], [5.586404, 1.487, 1.015015], [8.066489, 0.0, 1.222632], [15.297516, 1.487, 1.222632], [9.766546, 0.0, 3.391074], [2.535519, 1.487, 3.391074], [5.015604, 0.0, 3.598691], [12.246631, 1.487, 3.598691], [14.599597, 0.0, 3.612532], [7.36857, 1.487, 3.612532], [4.937324, 0.0, 0.027682], [12.168351, 1.487, 0.027682], [12.895711, 0.0, 4.586024], [5.664684, 1.487, 4.586024], [14.458297, 0.0, 1.776277], [7.22727, 1.487, 1.776277], [3.374738, 0.0, 2.837429], [10.605765, 1.487, 2.837429]]}, "structure_after_relaxing_A": {"symbols": ["O", "O", "O", "O", "O", "O", "O", "O", "O", "O", "O", "O", "Al", "Al", "Al", "Al", "Ga", "Ga", "Ga", "Ga"], "cell": [[14.462054, 0.0, 0.0], [0.0, 2.974, 0.0], [3.391193, 0.0, 4.607455]], "positions": [[3.250216, -0.0, 0.974133], [10.481243, 1.487, 0.974133], [12.80004, -0.0, 0.975283], [5.569013, 1.487, 0.975283], [8.118379, -0.0, 1.18213], [15.349406, 1.487, 1.18213], [9.734869, 0.0, 3.425325], [2.503841, 1.487, 3.425325], [5.053207, -0.0, 3.632172], [12.284234, 1.487, 3.632172], [14.603032, -0.0, 3.633322], [7.372004, 1.487, 3.633322], [4.919969, -0.0, 0.009762], [12.150996, 1.487, 0.009762], [12.933278, -0.0, 4.597693], [5.702251, 1.487, 4.597693], [14.450998, -0.0, 1.769082], [7.21997, 1.487, 1.769082], [3.40225, -0.0, 2.838372], [10.633277, 1.487, 2.838372]]}}, {"material": "β-Al₁.₂₅Ga₀.₇₅O₃", "is_an_ordered_model_of_an_alloy": true, "strains_along_the_cell_vectors_in_the_plane_percent": [0.48, 0.54], "principal_strains_in_the_plane_percent": [0.48, 0.54], "strain_along_the_growth_percent": -0.39, "mean_bonds_A": {"Al–O": 1.936, "Al–O in tetrahedra": 1.786, "Ga–O in tetrahedra": 1.84}, "electronic_permittivity_r2scan": 3.25, "share_of_exact_exchange": 0.307, "orbitals_of_the_edges_r2scan": {"valence": {"O 2p": 0.979, "Al 3p": 0.007, "Ga 4p": 0.006}, "conduction": {"O 2s": 0.308, "O 2p": 0.064, "Al 3s": 0.239, "Ga 4s": 0.378, "Ga 4p": 0.007}}, "gap_eV": {"r²SCAN": 4.163, "HSE06": 5.298, "dielectric-dependent hybrid": 6.646, "that hybrid with spin–orbit coupling": 6.646}, "structure_before_relaxing_A": {"symbols": ["O", "O", "O", "O", "O", "O", "O", "O", "O", "O", "O", "O", "Al", "Al", "Al", "Al", "Al", "Ga", "Ga", "Ga"], "cell": [[14.462054, 0.0, 0.0], [0.0, 2.974, 0.0], [3.346639, 0.0, 4.580276]], "positions": [[3.228156, 0.0, 0.99392], [10.459183, 1.487, 0.99392], [12.812076, 0.0, 1.007661], [5.581049, 1.487, 1.007661], [8.060038, 0.0, 1.213773], [15.291065, 1.487, 1.213773], [9.748655, 0.0, 3.366503], [2.517628, 1.487, 3.366503], [4.996617, 0.0, 3.572615], [12.227645, 1.487, 3.572615], [14.580537, 0.0, 3.586356], [7.34951, 1.487, 3.586356], [4.937178, 0.0, 0.027482], [12.168205, 1.487, 0.027482], [12.871515, 0.0, 4.552795], [5.640488, 1.487, 4.552795], [14.448925, 0.0, 1.763406], [7.217898, 1.487, 1.763406], [3.359768, 0.0, 2.81687], [10.590795, 1.487, 2.81687]]}, "structure_after_relaxing_A": {"symbols": ["O", "O", "O", "O", "O", "O", "O", "O", "O", "O", "O", "O", "Al", "Al", "Al", "Al", "Al", "Ga", "Ga", "Ga"], "cell": [[14.462054, 0.0, 0.0], [0.0, 2.974, 0.0], [3.385477, 0.0, 4.576354]], "positions": [[3.231335, 0.0, 0.976805], [10.507275, 1.487, 0.956402], [12.870476, 0.0, 0.964677], [5.558958, 1.487, 0.978776], [8.129261, 0.0, 1.164668], [15.279877, 1.487, 1.214036], [9.723756, 0.0, 3.403255], [2.498512, 1.487, 3.387559], [5.032252, 0.0, 3.636934], [12.28187, 1.487, 3.597186], [14.601669, 0.0, 3.554818], [7.352685, 1.487, 3.613355], [4.904334, 0.0, 0.009349], [12.176059, 1.487, 0.012406], [12.948808, 0.0, 4.542869], [5.668522, 1.487, 4.59859], [14.462881, 0.0, 1.74975], [7.223703, 1.487, 1.748053], [3.397344, 0.0, 2.83166], [10.625734, 1.487, 2.822393]]}}], "superlattice": {"thicknesses_A": {"β-Al₁.₂₅Ga₀.₇₅O₃": 13.7, "β-AlGaO₃": 13.8}, "atoms_held": [1, 4, 7, 10, 13, 16, 19, 22, 25, 28, 31, 34, 37, 40, 43, 46, 49, 52, 55, 58, 61, 64, 67, 70, 73, 76, 79, 82, 85, 88, 91, 94, 97, 100, 103, 106, 109, 112, 115, 118], "structure_before_relaxing_A": {"symbols": ["O", "O", "O", "O", "O", "O", "O", "O", "O", "O", "O", "O", "O", "O", "O", "O", "O", "O", "O", "O", "O", "O", "O", "O", "O", "O", "O", "O", "O", "O", "O", "O", "O", "O", "O", "O", "Al", "Al", "Al", "Al", "Al", "Al", "Al", "Al", "Al", "Al", "Al", "Al", "Al", "Al", "Al", "Ga", "Ga", "Ga", "Ga", "Ga", "Ga", "Ga", "Ga", "Ga", "O", "O", "O", "O", "O", "O", "O", "O", "O", "O", "O", "O", "O", "O", "O", "O", "O", "O", "O", "O", "O", "O", "O", "O", "O", "O", "O", "O", "O", "O", "O", "O", "O", "O", "O", "O", "Al", "Al", "Al", "Al", "Al", "Al", "Al", "Al", "Al", "Al", "Al", "Al", "Ga", "Ga", "Ga", "Ga", "Ga", "Ga", "Ga", "Ga", "Ga", "Ga", "Ga", "Ga"], "cell": [[14.462054, 0.0, 0.0], [0.0, 2.974, 0.0], [5.867956, 0.0, 27.551427]], "positions": [[3.231335, 0.0, 0.976805], [6.616812, 0.0, 5.553159], [10.002289, 0.0, 10.129513], [10.507275, 1.487, 0.956402], [13.892752, 1.487, 5.532756], [2.816175, 1.487, 10.10911], [12.870476, 0.0, 0.964677], [1.793899, 0.0, 5.541031], [5.179376, 0.0, 10.117385], [5.558958, 1.487, 0.978776], [8.944435, 1.487, 5.55513], [12.329912, 1.487, 10.131484], [8.129261, 0.0, 1.164668], [11.514738, 0.0, 5.741022], [14.900215, 0.0, 10.317376], [0.817823, 1.487, 1.214036], [4.2033, 1.487, 5.79039], [7.588777, 1.487, 10.366744], [9.723756, 0.0, 3.403255], [13.109233, 0.0, 7.979609], [16.49471, 0.0, 12.555963], [2.498512, 1.487, 3.387559], [5.883989, 1.487, 7.963913], [9.269466, 1.487, 12.540267], [5.032252, 0.0, 3.636934], [8.417729, 0.0, 8.213288], [11.803206, 0.0, 12.789642], [12.28187, 1.487, 3.597186], [15.667347, 1.487, 8.17354], [4.59077, 1.487, 12.749894], [14.601669, 0.0, 3.554818], [3.525092, 0.0, 8.131172], [6.910569, 0.0, 12.707526], [7.352685, 1.487, 3.613355], [10.738162, 1.487, 8.189709], [14.123639, 1.487, 12.766063], [4.904334, 0.0, 0.009349], [8.289811, 0.0, 4.585703], [11.675288, 0.0, 9.162057], [12.176059, 1.487, 0.012406], [1.099482, 1.487, 4.58876], [4.484959, 1.487, 9.165114], [12.948808, 0.0, 4.542869], [16.334285, 0.0, 9.119223], [5.257708, 0.0, 13.695577], [5.668522, 1.487, 4.59859], [9.053999, 1.487, 9.174944], [12.439476, 1.487, 13.751298], [14.462881, 0.0, 1.74975], [3.386304, 0.0, 6.326104], [6.771781, 0.0, 10.902458], [7.223703, 1.487, 1.748053], [10.60918, 1.487, 6.324407], [13.994657, 1.487, 10.900761], [3.397344, 0.0, 2.83166], [6.782821, 0.0, 7.408014], [10.168298, 0.0, 11.984368], [10.625734, 1.487, 2.822393], [14.011211, 1.487, 7.398747], [2.934634, 1.487, 11.975101], [13.406647, 0.0, 14.703195], [16.79784, 0.0, 19.31065], [5.726979, 0.0, 23.918105], [6.17562, 1.487, 14.703195], [9.566813, 1.487, 19.31065], [12.958006, 1.487, 23.918105], [8.494417, 0.0, 14.704345], [11.88561, 0.0, 19.3118], [15.276803, 0.0, 23.919255], [15.725444, 1.487, 14.704345], [4.654583, 1.487, 19.3118], [8.045776, 1.487, 23.919255], [3.812756, 0.0, 14.911192], [7.203949, 0.0, 19.518647], [10.595142, 0.0, 24.126102], [11.043783, 1.487, 14.911192], [14.434976, 1.487, 19.518647], [17.826169, 1.487, 24.126102], [5.429246, 0.0, 17.154387], [8.820439, 0.0, 21.761842], [12.211632, 0.0, 26.369297], [12.660272, 1.487, 17.154387], [16.051465, 1.487, 21.761842], [19.442658, 1.487, 26.369297], [15.209638, 0.0, 17.361234], [18.600831, 0.0, 21.968689], [7.52997, 0.0, 26.576144], [7.978611, 1.487, 17.361234], [11.369804, 1.487, 21.968689], [14.760997, 1.487, 26.576144], [10.297409, 0.0, 17.362384], [13.688602, 0.0, 21.969839], [17.079795, 0.0, 26.577294], [17.528435, 1.487, 17.362384], [6.457574, 1.487, 21.969839], [9.848767, 1.487, 26.577294], [15.0764, 0.0, 13.738824], [4.005539, 0.0, 18.346279], [7.396732, 0.0, 22.953734], [7.845373, 1.487, 13.738824], [11.236566, 1.487, 18.346279], [14.627759, 1.487, 22.953734], [8.627655, 0.0, 18.326755], [12.018848, 0.0, 22.93421], [15.410041, 0.0, 27.541665], [15.858682, 1.487, 18.326755], [19.249875, 1.487, 22.93421], [8.179014, 1.487, 27.541665], [10.145375, 0.0, 15.498144], [13.536568, 0.0, 20.105599], [16.927761, 0.0, 24.713054], [17.376401, 1.487, 15.498144], [6.30554, 1.487, 20.105599], [9.696733, 1.487, 24.713054], [13.558681, 0.0, 16.567434], [16.949874, 0.0, 21.174889], [5.879013, 0.0, 25.782344], [6.327654, 1.487, 16.567434], [9.718847, 1.487, 21.174889], [13.11004, 1.487, 25.782344]]}, "structure_after_relaxing_A": {"symbols": ["O", "O", "O", "O", "O", "O", "O", "O", "O", "O", "O", "O", "O", "O", "O", "O", "O", "O", "O", "O", "O", "O", "O", "O", "O", "O", "O", "O", "O", "O", "O", "O", "O", "O", "O", "O", "Al", "Al", "Al", "Al", "Al", "Al", "Al", "Al", "Al", "Al", "Al", "Al", "Al", "Al", "Al", "Ga", "Ga", "Ga", "Ga", "Ga", "Ga", "Ga", "Ga", "Ga", "O", "O", "O", "O", "O", "O", "O", "O", "O", "O", "O", "O", "O", "O", "O", "O", "O", "O", "O", "O", "O", "O", "O", "O", "O", "O", "O", "O", "O", "O", "O", "O", "O", "O", "O", "O", "Al", "Al", "Al", "Al", "Al", "Al", "Al", "Al", "Al", "Al", "Al", "Al", "Ga", "Ga", "Ga", "Ga", "Ga", "Ga", "Ga", "Ga", "Ga", "Ga", "Ga", "Ga"], "cell": [[14.462054, 0.0, 0.0], [0.0, 2.974, 0.0], [5.867956, 0.0, 27.551427]], "positions": [[3.225805, 0.0, 0.963611], [6.616812, 0.0, 5.553159], [10.001934, 0.0, 10.136072], [10.503826, 1.487, 0.973962], [13.892752, 1.487, 5.532756], [2.815237, 1.487, 10.107387], [12.881656, 0.0, 0.978459], [1.793899, 0.0, 5.541031], [5.176381, 0.0, 10.113607], [5.551847, 1.487, 0.970429], [8.944435, 1.487, 5.55513], [12.332794, 1.487, 10.130402], [8.120491, 0.0, 1.167511], [11.514738, 0.0, 5.741022], [14.901307, 0.0, 10.317911], [0.824225, 1.487, 1.209868], [4.2033, 1.487, 5.79039], [7.588943, 1.487, 10.368603], [9.72159, 0.0, 3.410064], [13.109233, 0.0, 7.979609], [16.496142, 0.0, 12.555866], [2.499901, 1.487, 3.384129], [5.883989, 1.487, 7.963913], [9.275352, 1.487, 12.559779], [5.02993, 0.0, 3.63377], [8.417729, 0.0, 8.213288], [11.829023, 0.0, 12.772993], [12.282314, 1.487, 3.601347], [15.667347, 1.487, 8.17354], [4.580825, 1.487, 12.753306], [14.604914, 0.0, 3.55605], [3.525092, 0.0, 8.131172], [6.895075, 0.0, 12.698816], [7.349762, 1.487, 3.612819], [10.738162, 1.487, 8.189709], [14.140692, 1.487, 12.768639], [4.901047, 0.0, -0.003415], [8.289811, 0.0, 4.585703], [11.676376, 0.0, 9.164116], [12.186673, 1.487, 0.031855], [1.099482, 1.487, 4.58876], [4.481982, 1.487, 9.161418], [12.94971, 0.0, 4.543679], [16.334285, 0.0, 9.119223], [5.238854, 0.0, 13.703407], [5.66673, 1.487, 4.596384], [9.053999, 1.487, 9.174944], [12.473751, 1.487, 13.737412], [14.47596, 0.0, 1.751296], [3.386304, 0.0, 6.326104], [6.767032, 0.0, 10.89414], [7.212915, 1.487, 1.747687], [10.60918, 1.487, 6.324407], [13.996667, 1.487, 10.902829], [3.396672, 0.0, 2.820002], [6.782821, 0.0, 7.408014], [10.179225, 0.0, 11.994196], [10.623885, 1.487, 2.833952], [14.011211, 1.487, 7.398747], [2.929864, 1.487, 11.972945], [13.410384, 0.0, 14.716678], [16.79784, 0.0, 19.31065], [5.726951, 0.0, 23.91198], [6.1775, 1.487, 14.685444], [9.566813, 1.487, 19.31065], [12.959129, 1.487, 23.920124], [8.481875, 0.0, 14.689872], [11.88561, 0.0, 19.3118], [15.280799, 0.0, 23.922619], [15.730755, 1.487, 14.713409], [4.654583, 1.487, 19.3118], [8.04261, 1.487, 23.920484], [3.819994, 0.0, 14.908207], [7.203949, 0.0, 19.518647], [10.593797, 0.0, 24.125598], [11.036635, 1.487, 14.916962], [14.434976, 1.487, 19.518647], [17.824685, 1.487, 24.123461], [5.43136, 0.0, 17.147277], [8.820439, 0.0, 21.761842], [12.208532, 0.0, 26.369944], [12.659561, 1.487, 17.158486], [16.051465, 1.487, 21.761842], [19.435673, 1.487, 26.350185], [15.211752, 0.0, 17.36451], [18.600831, 0.0, 21.968689], [7.502654, 0.0, 26.593029], [7.97815, 1.487, 17.356735], [11.369804, 1.487, 21.968689], [14.770129, 1.487, 26.572243], [10.294246, 0.0, 17.361124], [13.688602, 0.0, 21.969839], [17.095681, 0.0, 26.587242], [17.530812, 1.487, 17.362843], [6.457574, 1.487, 21.969839], [9.830028, 1.487, 26.574968], [15.077803, 0.0, 13.752099], [4.005539, 0.0, 18.346279], [7.395534, 0.0, 22.951753], [7.8337, 1.487, 13.718295], [11.236566, 1.487, 18.346279], [14.631043, 1.487, 22.957365], [8.626789, 0.0, 18.325925], [12.018848, 0.0, 22.93421], [15.427145, 0.0, 27.534462], [15.860505, 1.487, 18.328984], [19.249875, 1.487, 22.93421], [8.143065, 1.487, 27.55601], [10.129931, 0.0, 15.496742], [13.536568, 0.0, 20.105599], [16.932568, 0.0, 24.723193], [17.385805, 1.487, 15.498447], [6.30554, 1.487, 20.105599], [9.694431, 1.487, 24.711091], [13.559644, 0.0, 16.579014], [16.949874, 0.0, 21.174889], [5.867171, 0.0, 25.772715], [6.329462, 1.487, 16.555628], [9.718847, 1.487, 21.174889], [13.113231, 1.487, 25.78497]]}}, "run_times": ["r²SCAN relaxation of a strained layer in the DFT code (20 atoms): 27 s on 16 vCPUs (Intel Xeon).", "r²SCAN bands and permittivity of a strained layer in the DFT code (20 atoms): 112 s on 16 vCPUs (AMD EPYC).", "r²SCAN, HSE06, dielectric-dependent hybrid and spin–orbit levels of a strained layer in the DFT code (20 atoms): 102 s on 16 vCPUs (AMD EPYC).", "r²SCAN relaxation of a strained layer in the DFT code (20 atoms): 32 s on 16 vCPUs (AMD EPYC).", "r²SCAN bands and permittivity of a strained layer in the DFT code (20 atoms): 33 s on 16 vCPUs (AMD EPYC).", "r²SCAN, HSE06, dielectric-dependent hybrid and spin–orbit levels of a strained layer in the DFT code (20 atoms): 43 s on 16 vCPUs (Intel Xeon).", "r²SCAN relaxation of the superlattice (120 atoms): 66 s on 16 vCPUs (AMD EPYC)."]}